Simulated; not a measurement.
{"formula": "Sr2LaNbN4", "space_group": "Pmn2_1", "property": "dielectric response", "method": {"name": "r²SCAN perturbation theory, at 0 K", "program": "dft", "known_error": "In our tests against measurements, in r²SCAN, electronic permittivities over 5, in transition metals' compounds, were typically 16% too high (12 crystals), and static ones under 20 in those compounds were 13% off (10, mostly measured at room temperature)."}, "notes": ["The indices and the reflectance, at normal incidence, hold well below the gap and above the vibrations, and the polarisability is by Clausius and Mossotti's relation. A single permittivity is a mean over directions, and the single index and the reflectance follow from the mean electronic permittivity. The principal indices are listed lowest first, and the birefringence is their spread.", "Tensors have x along a and y in the plane of a and b, and a Born tensor is that of the atom at its site's listed position, with a row for each direction of the field. An element's sites are numbered in the structure's order.", "The listed frequencies are harmonic, at Γ and transverse, with each degenerate set given once. Stability away from Γ wasn't calculated.", "The static permittivity is for a cell that keeps its shape, so it leaves out any part from a piezoelectric strain.", "The remaining notes are on the crystal's structure and ground state.", "The gap in r²SCAN is typically 20 to 30% too narrow, by our tests."], "caution": "Some of these results are doubtful; see the notes after them.", "structure": {"cell": {"a": 7.767, "b": 7.113, "c": 5.64}, "sites": [["Sr", "4b", 0.2448, 0.1664, 0], ["La", "2a", 0, 0.3614, 0.494], ["Nb", "2a", 0, 0.6736, 0.9693], ["N", "2a", 0, 0.4047, 0.0546], ["N", "2a", 0, 0.6668, 0.6284], ["N", "4b", 0.2191, 0.8053, 0.0438]], "relaxed_in": "r²SCAN", "starting_structure": "a calculated one from the Alexandria database"}, "values": {"static_permittivity": 14.3, "electronic_permittivity": 5.54, "ionic_permittivity": 8.73, "refractive_index": 2.35, "principal_refractive_indices": [2.266, 2.375, 2.417], "birefringence": 0.151, "reflectance_below_the_gap": 0.163, "electronic_polarisability_Å3_per_formula_unit": 22.4, "static_permittivity_tensor": [[15.3, 0, 0], [0, 10.1, 0], [0, 0, 17.4]], "electronic_permittivity_tensor": [[5.84, 0, 0], [0, 5.13, 0], [0, 0, 5.64]], "born_charges_e": [{"site": "Sr", "mean": 2.33, "tensor": [[2.07, 0.25, 0.02], [0.03, 2.59, 0.08], [0.19, 0.21, 2.34]]}, {"site": "La", "mean": 3.84, "tensor": [[4.42, 0, 0], [0, 3.06, 0.08], [0, 0.95, 4.02]]}, {"site": "Nb", "mean": 3.37, "tensor": [[4.09, 0, 0], [0, 2.61, 0.15], [0, -0.32, 3.4]]}, {"site": "N1", "mean": -2.8, "tensor": [[-1.73, 0, 0], [0, -3.37, 0.46], [0, 0.94, -3.29]]}, {"site": "N2", "mean": -2.92, "tensor": [[-1.83, 0, 0], [0, -2.27, -0.32], [0, -0.77, -4.67]]}, {"site": "N3", "mean": -3.08, "tensor": [[-4.55, -0.56, -0.31], [-0.51, -2.6, -0.23], [-0.56, -0.33, -2.07]]}], "infrared_active_frequencies_cm-1": [94, 105, 106, 126, 130, 134, 142, 149, 157, 166, 169, 197, 198, 199, 203, 212, 274, 278, 288, 316, 344, 375, 380, 380, 417, 463, 472, 501, 539, 565, 589, 623, 638, 765, 766], "permittivity_that_each_adds": [0.04, 0.03, 0.0, 0.04, 0.0, 0.03, 0.22, 0.09, 0.0, 1.44, 0.02, 0.78, 1.68, 0.26, 0.27, 0.51, 0.02, 0.07, 0.02, 0.03, 0.36, 0.15, 0.12, 0.02, 0.4, 0.1, 0.01, 0.01, 1.0, 0.04, 0.57, 0.15, 0.22, 0.01, 0.01], "other_optical_frequencies_cm-1": [56, 94, 118, 143, 189, 272, 298, 381, 467, 586], "highest_polar_longitudinal_frequency_cm-1": 772}, "ground_state": {"method": "r²SCAN", "program": "dft", "energy_above_hull_meV_per_atom": 21, "magnetic_order": "none"}, "notes_on_the_results": {"notes": ["The k-mesh may be coarse for the vibrations. It wasn't refined further, since a small error in their forces would change the static permittivity by under 4%.", "Of the 8.73 that the ions add to the mean permittivity, 1.68 comes from the vibration at 198 cm⁻¹ (kinetic energy 41% Nb, 28% N, 16% La and 14% Sr), 1.44 from that at 166 cm⁻¹ (46% Sr, 28% Nb, 15% N and 11% La) and 1.00 from that at 539 cm⁻¹ (80% N and 20% Nb). The lowest vibration that adds 0.1 or more is at 142 cm⁻¹ (61% La and 35% Sr), and adds 0.22. The polar vibrations' mean frequency, weighted by what each adds and taken over inverse squares, is 222 cm⁻¹.", "The lowest optical vibration's kinetic energy is 40% La, 34% Sr, 14% N and 13% Nb, and the highest one's 99% N.", "The stiffness against its softest strain is too small, or too uncertain, to tell whether the structure is mechanically stable."]}, "run_times": {"this_property": ["r²SCAN DFPT Γ-point phonons, permittivity and Born charges with their ground state (16 atoms, 48 k-points, further k-points of its own for the field's response): 65 s on 16 vCPUs (AMD EPYC)."]}}